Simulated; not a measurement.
{"formula": "BaCuPuSe3", "space_group": "Cmcm", "property": "magnetic ordering temperature, exchange couplings and magnons", "method": {"name": "r²SCAN linear response, with a classical Monte Carlo", "program": "The DFT code and UppASD 6.0.2", "known_error": "Our tests had too few crystals with such spins to give its error."}, "notes": ["These values belong to the calculated collinear order, which may well not be the real one, and another order would have others.", "The spins are turned slightly, with all the electrons free to relax, and the energy is mapped on E = −Σ J e·e over pairs of unit vectors, so a positive J favours parallel spins.", "The response is on a k-mesh of 48 points, with 252 empty bands and a smearing of 0.05 eV.", "The Curie–Weiss temperature is much rougher than an ordering temperature, and can have the wrong sign where couplings compete.", "With the same couplings, quantum spins S would have mean-field and Curie–Weiss temperatures (S + 1)/S times as large as these classical ones.", "The remaining notes are on the crystal's structure and ground state.", "A partly filled 5f shell has several states in r²SCAN, and a calculation can end in one that is up to 0.1 eV per atom above the lowest, with another gap and another ranking of the magnetic orders.", "r²SCAN puts the filled 5f levels of plutonium too high and the empty ones too low, so the real gap may be much wider than r²SCAN's.", "r²SCAN+rVV10 can choose the wrong magnetic order, or give one to a crystal that really has none."], "caution": "Some of these results are doubtful; see the notes after them.", "values": {"neel_temperature_K": null}, "structure": {"cell": {"a": 4.2, "b": 13.925, "c": 10.793}, "sites": [["Ba", "4c", 0, 0.2541, 0.25], ["Cu", "4c", 0, 0.5334, 0.25], ["Pu", "4a", 0, 0, 0], ["Se", "4c", 0, 0.9312, 0.25], ["Se", "8f", 0, 0.3636, 0.5664]], "relaxed_in": "r²SCAN+rVV10", "starting_structure": "a calculated one from the Alexandria database"}, "ground_state": {"method": "r²SCAN+rVV10", "program": "dft", "energy_above_hull_meV_per_atom": 0, "magnetic_order": "antiferromagnetic"}, "notes_on_the_results": {"notes": ["Because of the f moments of Pu, none of the figures below is given as a value.", "In this calculation it is an insulator, with a gap of 0.46 eV. That is judged on a k-mesh, between whose points so narrow a gap may close. Its spins are Pu 5.00 μB, with what they induce around them. Spin–orbit coupling is left out, and the functional describes the f moments of Pu badly, so what follows may be far from the truth.", "The chief couplings in meV, each with the first atom's number of such neighbours and how their spins lie: Pu–Pu −1.13 (2 at 4.20 Å, parallel), +1.60 (2 at 5.40 Å, parallel), −0.15 (4 at 6.84 Å, parallel), +0.06 (4 at 7.27 Å, opposed), −0.06 (2 at 8.40 Å, parallel), −0.29 (2 at 10.79 Å, parallel).", "All of one atom's couplings add up to: Pu −0.22 meV. In such a sum each counts as positive where it favours this order. The model fades them out between 7 and 14 Å, and each sum is of the faded ones, though the chief couplings are given whole. In the model, parallel spins lie 0.21 meV per spin below this order, with the structure held.", "Cooled in UppASD, the model ends in a spiral or canted state, 3.0 meV per spin below this order. In that state the Pu–Pu pairs at 4.20 Å that are parallel in this order have a mean cosine of −1.00, and the Pu–Pu pairs at 6.84 Å that are parallel in this order have a mean cosine of −1.00.", "In a classical Monte Carlo (UppASD) the cooled state orders at 8.1 K, against 22 K in mean field. That state isn't the collinear order that was calculated. Couplings from small turns may not hold so far from the calculated order, so they suggest only that turning some spins would lower it. In one direction its order has next to no stiffness, since its layers or chains are hardly coupled or since couplings cancel, and a lone layer or chain of such spins never quite orders. So the Monte Carlo's figure is only an estimate: the temperature at which the order spreads across the finite sample that was simulated, or across one of its layers. Whether and where the real crystal orders would depend on its anisotropy and on quantum fluctuations, which are left out. The Curie–Weiss temperature is +0.80 K for these classical spins.", "In our tests this response put near neighbours' couplings up to about 4 meV too far in favour of the order that it started from. With couplings as weak as these, that can decide whether the order is stable, and raise its temperature and its magnons' energies and speeds.", "The remaining notes are on the crystal's structure and ground state.", "The ground state's moments on plutonium are the spins alone, without the orbital moments that spin–orbit coupling brings. The real moments on plutonium, and their order, may be quite different, or they may vanish.", "The ground state's band edges weren't searched for again with spin–orbit coupling, so its gap with that may be too wide."]}, "run_times": {"this_property": ["r²SCAN single point (24 atoms, 32 k-points, spin-polarised, light settings): 3.5 min on 16 vCPUs (Intel Xeon).", "r²SCAN single point with exchange couplings (24 atoms, 48 k-points, spin-polarised): 21 min on 32 vCPUs (Intel Xeon).", "UppASD, classical Heisenberg Monte Carlo temperature scan with the model's ground state (4 spins and 152 couplings per cell, supercells of some thousands of spins): 67 s on 16 vCPUs (AMD EPYC).", "Together these used 12 vCPU-hours."]}}